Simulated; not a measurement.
{"formula": "WAl4", "space_group": "Cm", "property": "relaxed structure and ground state", "method": {"name": "PBE+D3", "program": "dft", "in_general": "The crystal is relaxed with density functional theory in a plane-wave PAW code, using PBE+D3, with spin. That is PBE, a GGA functional, with the D3(BJ) correction for dispersion forces. DFT starts from a learned potential's guess (PET-MAD or PET-OMat) where that lies near the starting structure, and from the starting structure too where the guess goes far. A few collinear magnetic orders are tried wherever a moment survives, and the relaxation keeps the starting symmetry unless such an order lowers it. All this is at 0 K, for perfectly ordered crystals, without zero-point energy, spin–orbit coupling or a Hubbard U."}, "values": {"volume_Å3_per_atom": 15.63, "density_g_per_cm3": 6.2, "formation_energy_eV_per_atom": -0.143, "band_gap_eV": 0.0, "magnetic_order": "none"}, "structure": {"cell": {"a": 5.22, "b": 17.612, "c": 5.177, "beta": 99.8}, "sites": [["W", "2a", 0, 0, 0], ["W", "4b", 0.1637, 0.3635, 0.6656], ["Al", "2a", 0.486, 0, 0.8403], ["Al", "2a", 0.8466, 0, 0.4795], ["Al", "4b", 0.1776, 0.1187, 0.777], ["Al", "4b", 0.3018, 0.2339, 0.4132], ["Al", "4b", 0.3171, 0.375, 0.1898], ["Al", "4b", 0.3372, 0.0771, 0.3032], ["Al", "4b", 0.4693, 0.2495, 0.9252]], "relaxed_in": "PBE+D3", "starting_structure": "a calculated one from the Materials Project", "before_relaxation": {"space_group": "Cm", "cell": {"a": 5.238, "b": 17.684, "c": 5.199, "beta": 99.7}, "sites": [["W", "2a", 0, 0, 0], ["W", "4b", 0.1607, 0.3634, 0.6632], ["Al", "2a", 0.486, 0, 0.8409], ["Al", "2a", 0.8436, 0, 0.4792], ["Al", "4b", 0.1753, 0.1183, 0.7773], ["Al", "4b", 0.2987, 0.2342, 0.4128], ["Al", "4b", 0.3148, 0.3754, 0.1868], ["Al", "4b", 0.3345, 0.077, 0.3039], ["Al", "4b", 0.4672, 0.2497, 0.9216]]}}, "notes_on_the_results": {"notes": ["Relaxed WAl₄: space group Cm, 15 atoms in the primitive cell, 15.63 Å³ per atom, 6.20 g/cm³", "Neighbours: W1 has 10 Al at 2.54 to 2.80 Å and 2 W at 3.29 Å. W2 has 11 Al at 2.54 to 2.82 Å and 1 W at 3.29 Å. Al1 and Al2 have 9 Al at 2.62 to 3.17 Å and 4 W at 2.67 to 2.82 Å. Al3 has 9 Al at 2.62 to 3.29 Å and 3 W (1 at 2.63, 1 at 2.66 and 1 at 2.71 Å). Al4 has 9 Al at 2.66 to 3.23 Å and 2 W at 2.72 and 2.78 Å. Al5 has 10 Al at 2.65 to 3.29 Å and 3 W (1 at 2.65, 1 at 2.70 and 1 at 2.72 Å). Al6 has 2 W at 2.54 Å and 10 Al at 2.71 to 3.17 Å [distorted icosahedron]. Al7 has 9 Al at 2.61 to 3.02 Å and 2 W at 2.69 and 2.77 Å.", "Formation energy: −0.143 eV per atom, from bcc W (space group Im-3m) and fcc Al (space group Fm-3m).", "Magnetism: no moments survive from a start with parallel spins.", "Band gap (PBE+D3): none, so it is a metal. The density of states at the Fermi level, averaged over about 0.1 eV, is 0.36 per eV per atom."]}, "run_times": {"this_calculation": ["PBE+D3 single point, 2 runs (15 atoms): 9 s (40 k-points, spin-polarised) and 12 s (162 k-points, light settings) on 4 vCPUs (AMD EPYC).", "PBE+D3 single point, 2 runs (15 atoms): 6 s (162 k-points, spin-polarised, light settings) and 9 s (400 k-points) on 16 vCPUs.", "PBE+D3 relaxation (15 atoms, 216 k-points, 6 steps): 18 s on 16 vCPUs (AMD EPYC).", "PBE+D3 single point with band energies (15 atoms, 224 k-points, bands at 346 k-points): 19 s on 16 vCPUs (Intel Xeon).", "s-dftd3, D3 dispersion energies at several volumes (15 atoms): 1 s on 4 vCPUs (Intel Xeon).", "Together these used 15 vCPU-minutes."]}}